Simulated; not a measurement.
{"molecule": "RhCl(NH2)", "what": "How amidochlororhodium ionises, takes up an electron and breaks into ions, in the gas", "formula": "H2ClNRh", "ligands": {"NH2": "amido"}, "about": "Each species is calculated as one molecule in vacuum, in its lowest form found. Molecules are chosen to fill series, and some have never been made.", "series": ["The ions of MCl(NH2), in the gas", "The ions of Rh(NH2)X, in the gas", "The ions of RhClX, in the gas", "The ions of RhClₙ(NH2), in the gas", "The ions of RhCl₂₋ₙ(NH2)ₙ, in the gas", "Ions by the loss of Cl from MCl(NH2), in the gas", "Ions by the loss of X from Rh(NH2)X, in the gas", "Ions by the loss of Cl from RhClX, in the gas", "Ions by the loss of NH2 from MCl(NH2), in the gas", "Ions by the loss of NH2 from Rh(NH2)X, in the gas", "Ions by the loss of X from RhClX, in the gas", "Ions by the loss of NH2 from RhClₙ(NH2), in the gas"], "method": {"program": "PySCF 2.15.1, with density fitting. Our own code converges most of its orbitals, by direct minimisation, moves the atoms, and does some of its sums in a faster order.", "structures": "Relaxed in ωB97X-D3(BJ) and def2-TZVP (def2-SVP on C and H past 12 atoms), with core potentials beyond Kr, and with diffuse s and p functions for an anion. Differences of its forces gave the harmonic vibrations. Hirshfeld's charges and spins rest on spherical, spin-restricted Hartree–Fock atoms in their ground configurations, with fractional fillings.", "search": "A neutral's shapes, conformers and spins were searched with the learned potential OrbMol-v2, and then with DFT. Each ion was relaxed in its likely spins, first in def2-SVP, from the neutral's structure, from forms that the potential proposed and, with up to 8 atoms, from stretched and bent ones. It's the lowest form that any start reached, even if its bonds changed. Other isomers weren't searched for, and may lie lower.", "energies": "Differences of single points on those structures, with all electrons and scalar relativity (X2C), in x2c-TZVPPall with diffuse s, p and d functions (on H, x2c-TZVPall with a diffuse s). Each electronic state is the lowest found in ωB97X-D3(BJ), and the other methods start from it. Open shells are unrestricted, and so is a singlet where that was found to lower it. The main method is ωB97M-V, whose VV10 term is added after convergence, and B2GP-PLYP is a double hybrid. Each species has the spin that is lowest in ωB97M-V, unless all three other functionals put another lower. PBE0, and r²SCAN more so, tend to spread a hole or an extra electron too widely, which makes such ions too stable. An anion counts only if it holds its electron, in ωB97M-V and at its own structure, since the energy of one that doesn't depends on the basis.", "CCSD(T)": "On BHandHLYP's determinant of the same state, in x2c-QZVPPall with diffuse s to f functions (on H, x2c-TZVPPall with diffuse s and p). The empty orbitals are cut to the natural ones with fillings over about 10⁻⁴, and MP2 adds the rest. The valence is correlated, with the outer core of groups 1 to 12 and the filled d shell of groups 13 and 14. It isn't extrapolated to a complete basis.", "shared_terms": "Every method's value includes the same spin–orbit shift, from two-component X2C with Boettger's screening, in a split-valence basis, with 30% exact and 70% non-collinear Slater exchange, whose spin part is scaled where a transition metal's spin would otherwise change. In tests that scaling itself lowered a state by up to 0.14 eV (2% of an ionisation energy), and which states had it isn't recorded. The shift can also miss much of a degenerate level's lowering, which matters most in small radicals of heavy metals. Adiabatic values and thresholds are for 0 K, with the same unscaled zero-point energies. Vertical ones have none. An affinity is positive where the anion lies below the neutral.", "neutrals_whose_search_was_refined_in_PBE0-D3(BJ)_in_dft": ["RhCl", "NH2"]}, "checks_against_measurements": ["On 24 measured vertical ionisation energies of transition metals' compounds (d⁰ and d¹⁰ halides and oxides, metallocenes and two carbonyls), ωB97M-V is off by a mean of 0.22 eV (2.3%), which passes the limit of 5% that was set beforehand, as do its trends. It had no case like this one, so this counts as unchecked.", "On 23 measured adiabatic ionisation energies of transition metals' compounds (small oxides, carbonyls, Cp compounds and three monofluorides), ωB97M-V is off by a mean of 0.22 eV (2.9%), which passes the limit of 5% that was set beforehand, as do its trends. It had no case like this one, so this counts as unchecked.", "On 36 measured adiabatic electron affinities of transition metals' compounds (mostly oxides and carbonyls, with only two halides), ωB97M-V is off by a mean of 0.20 eV (9.8%), which passes the limit of 12% that was set beforehand, as do its trends. It had no case like this one, so this counts as unchecked.", "On 14 measured vertical detachment energies (two thirds of them of metal halides' closed-shell anions), ωB97M-V is off by a mean of 0.13 eV (2.7%), but that is too few to judge. It gave no value for 1 more. Its mean signed error is -2.0%, and its largest is 0.22 eV. Its differences between related molecules are 17% off, and 5 of the 5 that are clearly not zero have the right sign. The other methods' mean errors are PBE0-D3(BJ) 11.1% on 14, r²SCAN-D4 15.0% on 14, B2GP-PLYP-D3(BJ) 5.4% on 14, CCSD(T) 1.2% on 14.", "On 16 measured thresholds of dissociative ionisation (of halomethanes, three hydrides and three carbonyls), ωB97M-V is off by a mean of 0.25 eV (2.1%), which passes the limit of 3% that was set beforehand, as do its trends. It had no case like this one, so this counts as unchecked.", "Vertical affinities and the other thresholds have no check of their own."], "check_of_the_search": "120 of these molecules, of up to 25 atoms, were drawn at random and calculated again from other starts, with twice the search. Of 63 main-group ones, 59 kept their ionisation energies and adiabatic affinity within 0.05 eV (about 0.5% of an ionisation energy), and in 1 a value changed by over 0.2 eV or only one search found the ion. Of 57 with a transition metal, 54 kept their ionisation energies and adiabatic affinity within 0.05 eV (about 0.5% of an ionisation energy), and in none a value changed by over 0.2 eV or only one search found the ion.", "check_in_a_second_code": "Psi4 1.11 repeated ωB97M-V's single points for 56 small molecules drawn at random, from its own first guess and with no search for the electronic state. Of 99 adiabatic ionisation energies and affinities, 88 agree within 0.02 eV (about 0.2% of an ionisation energy, or 1% of an affinity), and 9 differ by over 0.1 eV. In 8 of those Psi4's total energies are the higher, as they would be if it stopped in a higher state. The median difference is 0.3 meV. ", "doubts": ["Some of these results are doubtful; see the notes after them."], "ionisation": {"vertical_ionisation_energy": {"eV": {"ωB97M-V": 9.02, "PBE0-D3(BJ)": 8.79, "r²SCAN-D4": 8.55, "B2GP-PLYP-D3(BJ)": 9.27, "CCSD(T)": 8.91}, "agreement": "They agree on its sign, and span 0.72 eV (8% of ωB97M-V's).", "of_which_eV": {"spin–orbit": 0.01}}, "adiabatic_ionisation_energy": {"eV": {"ωB97M-V": 8.8, "PBE0-D3(BJ)": 8.59, "r²SCAN-D4": 8.41, "B2GP-PLYP-D3(BJ)": 8.84, "CCSD(T)": 8.71}, "agreement": "They agree on its sign, and span 0.43 eV (5% of ωB97M-V's).", "of_which_eV": {"zero-point": 0.0, "spin–orbit": 0.01}}, "the_ion's_relaxation_from_the_neutral's_structure_in_ωB97M-V_eV": -0.22, "the_orbital_that_is_emptied_in_ωB97M-V": {"percent_on": {"Rh 4d": 74, "Cl 3p": 25}, "rms_radius_Å": 1.4, "without_that_electron_it_is_a": "triplet"}}, "attachment": {"vertical_electron_affinity": {"eV": {"ωB97M-V": 1.79, "PBE0-D3(BJ)": 1.72, "r²SCAN-D4": 1.76, "B2GP-PLYP-D3(BJ)": 1.81, "CCSD(T)": 1.92}, "agreement": "They agree on its sign, and span 0.20 eV (11% of ωB97M-V's).", "of_which_eV": {"spin–orbit": -0.03}}, "adiabatic_electron_affinity": {"eV": {"ωB97M-V": 2.41, "PBE0-D3(BJ)": 2.32, "r²SCAN-D4": 2.33, "B2GP-PLYP-D3(BJ)": 2.41, "CCSD(T)": 2.43}, "agreement": "They agree on its sign, and span 0.11 eV (5% of ωB97M-V's).", "of_which_eV": {"zero-point": 0.07, "spin–orbit": -0.01}}, "anion's_vertical_detachment_energy": {"eV": {"ωB97M-V": 2.51, "PBE0-D3(BJ)": 2.32, "r²SCAN-D4": 2.31, "B2GP-PLYP-D3(BJ)": 2.46, "CCSD(T)": 2.53}, "agreement": "They agree on its sign, and span 0.22 eV (9% of ωB97M-V's).", "of_which_eV": {"spin–orbit": -0.01}}, "the_ion's_relaxation_from_the_neutral's_structure_in_ωB97M-V_eV": -0.53, "the_extra_electron's_orbital_in_the_relaxed_anion_in_ωB97M-V": {"percent_on": {"Rh 4d": 95, "Cl 3p": 4}, "rms_radius_Å": 1.1, "without_that_electron_it_is_a": "quartet"}}, "breaking": {"a_threshold_is": "The least energy that an electron has to bring, for two parts at rest in their lowest forms. An ion can appear later than that, since no barrier or rate of breaking is calculated, and attachment happens only at the molecule's resonances, which aren't calculated either. A negative threshold means that the step gives out energy. To break a bond into neutrals or an ion pair, an electron usually has to excite the molecule first, which can take several eV more than the energy given. Only the breaks that are listed were calculated, and another, such as one within a ligand or the loss of H2 or HX, may need less.", "breaks": [{"parts": [{"species": "Rh(NH2)", "name": "amidorhodium", "spins": {"Rh(NH2)": "triplet", "Rh(NH2)⁺": "quartet", "Rh(NH2)⁻": "doublet"}, "in_ωB97M-V_eV": {"adiabatic ionisation energy": 7.52, "adiabatic electron affinity": 0.68}}, {"species": "Cl", "name": "chlorine atom", "spins": {"Cl": "doublet", "Cl⁺": "triplet", "Cl⁻": "singlet"}, "in_ωB97M-V_eV": {"adiabatic ionisation energy": 12.99, "adiabatic electron affinity": 3.59}}], "thresholds": [{"bond dissociation energy at 0 K": "RhCl(NH2) → Rh(NH2) + Cl", "eV": {"ωB97M-V": 3.37, "PBE0-D3(BJ)": 3.44, "r²SCAN-D4": 3.59, "B2GP-PLYP-D3(BJ)": 3.43, "CCSD(T)": 3.49}, "agreement": "They agree on its sign, and span 0.22 eV (7% of ωB97M-V's).", "of_which_eV": {"zero-point": -0.09, "spin–orbit": 0.0}}, {"dissociative ionisation": "e⁻ + RhCl(NH2) → Rh(NH2)⁺ + Cl + 2 e⁻", "eV": {"ωB97M-V": 10.88, "PBE0-D3(BJ)": 10.85, "r²SCAN-D4": 11.01, "B2GP-PLYP-D3(BJ)": 10.93, "CCSD(T)": 11.0}, "agreement": "They agree on its sign, and span 0.16 eV (1% of ωB97M-V's).", "of_which_eV": {"zero-point": -0.08, "spin–orbit": -0.03}, "dissociation_energy_of_RhCl(NH2)⁺_into_these_in_ωB97M-V_eV": 2.09}, {"dissociative ionisation": "e⁻ + RhCl(NH2) → Rh(NH2) + Cl⁺ + 2 e⁻", "eV": {"ωB97M-V": 16.35, "PBE0-D3(BJ)": 16.41, "r²SCAN-D4": 16.62, "B2GP-PLYP-D3(BJ)": 16.31, "CCSD(T)": 16.39}, "agreement": "They agree on its sign, and span 0.31 eV (2% of ωB97M-V's).", "of_which_eV": {"zero-point": -0.09, "spin–orbit": 0.02}, "dissociation_energy_of_RhCl(NH2)⁺_into_these_in_ωB97M-V_eV": 7.56}, {"dissociative attachment": "e⁻ + RhCl(NH2) → Rh(NH2)⁻ + Cl", "eV": {"ωB97M-V": 2.69, "PBE0-D3(BJ)": 2.7, "r²SCAN-D4": 2.73, "B2GP-PLYP-D3(BJ)": 2.74, "CCSD(T)": 2.57}, "agreement": "They agree on its sign, and span 0.17 eV (6% of ωB97M-V's).", "of_which_eV": {"zero-point": -0.09, "spin–orbit": -0.03}, "dissociation_energy_of_RhCl(NH2)⁻_into_these_in_ωB97M-V_eV": 5.1}, {"dissociative attachment": "e⁻ + RhCl(NH2) → Rh(NH2) + Cl⁻", "eV": {"ωB97M-V": -0.22, "PBE0-D3(BJ)": -0.08, "r²SCAN-D4": 0.02, "B2GP-PLYP-D3(BJ)": -0.08, "CCSD(T)": -0.04}, "agreement": "They leave its sign open, as one is within 0.05 eV of zero, and span 0.24 eV (109% of ωB97M-V's).", "of_which_eV": {"zero-point": -0.09, "spin–orbit": 0.04}, "dissociation_energy_of_RhCl(NH2)⁻_into_these_in_ωB97M-V_eV": 2.19}, {"ion pair": "e⁻ + RhCl(NH2) → Rh(NH2)⁺ + Cl⁻ + e⁻", "eV": {"ωB97M-V": 7.3, "PBE0-D3(BJ)": 7.33, "r²SCAN-D4": 7.44, "B2GP-PLYP-D3(BJ)": 7.42, "CCSD(T)": 7.48}, "agreement": "They agree on its sign, and span 0.18 eV (2% of ωB97M-V's).", "of_which_eV": {"zero-point": -0.08, "spin–orbit": 0.01}}]}, {"parts": [{"species": "RhCl", "name": "rhodium monochloride", "spins": {"RhCl": "triplet", "RhCl⁺": "quartet", "RhCl⁻": "doublet"}, "in_ωB97M-V_eV": {"adiabatic ionisation energy": 9.02, "adiabatic electron affinity": 1.52}}, {"species": "NH2", "name": "amino radical", "spins": {"NH2": "doublet", "NH2⁺": "triplet", "NH2⁻": "singlet"}, "in_ωB97M-V_eV": {"adiabatic ionisation energy": 11.11, "adiabatic electron affinity": 0.67}}], "thresholds": [{"bond dissociation energy at 0 K": "RhCl(NH2) → RhCl + NH2", "eV": {"ωB97M-V": 2.37, "PBE0-D3(BJ)": 2.43, "r²SCAN-D4": 2.59, "B2GP-PLYP-D3(BJ)": 2.45, "CCSD(T)": 2.56}, "agreement": "They agree on its sign, and span 0.22 eV (9% of ωB97M-V's).", "of_which_eV": {"zero-point": -0.18, "spin–orbit": 0.01}}, {"dissociative ionisation": "e⁻ + RhCl(NH2) → RhCl⁺ + NH2 + 2 e⁻", "eV": {"ωB97M-V": 11.39, "PBE0-D3(BJ)": 11.34, "r²SCAN-D4": 11.37, "B2GP-PLYP-D3(BJ)": 11.49, "CCSD(T)": 11.51}, "agreement": "They agree on its sign, and span 0.17 eV (1% of ωB97M-V's).", "of_which_eV": {"zero-point": -0.18, "spin–orbit": -0.03}, "dissociation_energy_of_RhCl(NH2)⁺_into_these_in_ωB97M-V_eV": 2.59}, {"dissociative ionisation": "e⁻ + RhCl(NH2) → RhCl + NH2⁺ + 2 e⁻", "eV": {"ωB97M-V": 13.48, "PBE0-D3(BJ)": 13.52, "r²SCAN-D4": 13.67, "B2GP-PLYP-D3(BJ)": 13.53, "CCSD(T)": 13.69}, "agreement": "They agree on its sign, and span 0.21 eV (2% of ωB97M-V's).", "of_which_eV": {"zero-point": -0.25, "spin–orbit": 0.01}, "dissociation_energy_of_RhCl(NH2)⁺_into_these_in_ωB97M-V_eV": 4.68}, {"dissociative attachment": "e⁻ + RhCl(NH2) → RhCl⁻ + NH2", "eV": {"ωB97M-V": 0.86, "PBE0-D3(BJ)": 0.93, "r²SCAN-D4": 0.95, "B2GP-PLYP-D3(BJ)": 1.04, "CCSD(T)": 0.98}, "agreement": "They agree on its sign, and span 0.18 eV (21% of ωB97M-V's).", "of_which_eV": {"zero-point": -0.19, "spin–orbit": -0.07}, "dissociation_energy_of_RhCl(NH2)⁻_into_these_in_ωB97M-V_eV": 3.27}, {"dissociative attachment": "e⁻ + RhCl(NH2) → RhCl + NH2⁻", "eV": {"ωB97M-V": 1.7, "PBE0-D3(BJ)": 1.89, "r²SCAN-D4": 2.06, "B2GP-PLYP-D3(BJ)": 1.8, "CCSD(T)": 1.84}, "agreement": "They agree on its sign, and span 0.36 eV (21% of ωB97M-V's).", "of_which_eV": {"zero-point": -0.19, "spin–orbit": 0.01}, "dissociation_energy_of_RhCl(NH2)⁻_into_these_in_ωB97M-V_eV": 4.11}, {"ion pair": "e⁻ + RhCl(NH2) → RhCl⁺ + NH2⁻ + e⁻", "eV": {"ωB97M-V": 10.72, "PBE0-D3(BJ)": 10.8, "r²SCAN-D4": 10.84, "B2GP-PLYP-D3(BJ)": 10.85, "CCSD(T)": 10.79}, "agreement": "They agree on its sign, and span 0.13 eV (1% of ωB97M-V's).", "of_which_eV": {"zero-point": -0.19, "spin–orbit": -0.03}}]}], "notes": ["In ωB97M-V the lowest dissociative ionisation here is e⁻ + RhCl(NH2) → Rh(NH2)⁺ + Cl + 2 e⁻, at 10.88 eV. It's the lowest in the other methods too.", "In ωB97M-V the lowest dissociative attachment here is e⁻ + RhCl(NH2) → Rh(NH2) + Cl⁻, at -0.22 eV. It's the lowest in the other methods too."]}, "structures": [{"species": "RhCl(NH2)", "spin": "doublet", "⟨S²⟩_in_ωB97M-V": 0.75, "spins_relaxed": ["doublet", "quartet"], "electronic_energies_of_other_low_spins_over_this_one_eV": {"quartet": {"ωB97M-V": 0.04, "PBE0-D3(BJ)": -0.04, "r²SCAN-D4": -0.05, "B2GP-PLYP-D3(BJ)": 0.04}}, "starts_relaxed": {"by the learned potential": 50, "by DFT": 10}, "in_ωB97X-D3(BJ)": {"parts": [{"part": "Rh", "count": 1, "Hirshfeld_charge_e": 0.38, "Hirshfeld_spin": 0.94}, {"part": "Cl", "count": 1, "distances_Å": {"Rh–Cl": 2.215}, "Hirshfeld_charge_e": -0.31, "Hirshfeld_spin": 0.03}, {"part": "NH2", "count": 1, "distances_Å": {"Rh–N": 1.848}, "Hirshfeld_charge_e": -0.07, "Hirshfeld_spin": 0.04}], "angles_degrees": {"Cl–Rh–N": [128]}, "zero_point_energy_eV": 0.728, "harmonic_wavenumbers_cm⁻¹": "97 376 390 668 767 769 1584 3498 3587", "atoms_Å": "Rh 0.000 0.000 0.000; Cl 1.080 1.731 -0.862; N -1.827 -0.247 0.135; H -2.362 -0.371 -0.719; H -2.352 0.358 0.760"}}, {"species": "RhCl(NH2)⁺", "spin": "triplet", "⟨S²⟩_in_ωB97M-V": 2.03, "spins_relaxed": ["singlet", "triplet", "quintet"], "electronic_energies_of_other_low_spins_over_this_one_eV": {"singlet": {"ωB97M-V": 0.08, "PBE0-D3(BJ)": 0.09, "r²SCAN-D4": 0.13, "B2GP-PLYP-D3(BJ)": 0.17, "note": "This is a mixture of spins (⟨S²⟩ is 0.90 in ωB97M-V), so the pure singlet's gap may differ much. It's probably about twice as large."}, "quintet": {"ωB97M-V": 0.46, "PBE0-D3(BJ)": 0.37, "r²SCAN-D4": 0.4, "B2GP-PLYP-D3(BJ)": 0.39}}, "starts_relaxed": {"by the learned potential": 80, "by DFT": 19}, "in_ωB97X-D3(BJ)": {"parts": [{"part": "Rh", "count": 1, "Hirshfeld_charge_e": 0.82, "Hirshfeld_spin": 1.41}, {"part": "Cl", "count": 1, "distances_Å": {"Rh–Cl": 2.158}, "Hirshfeld_charge_e": -0.06, "Hirshfeld_spin": 0.11}, {"part": "NH2", "count": 1, "distances_Å": {"Rh–N": 1.826}, "Hirshfeld_charge_e": 0.24, "Hirshfeld_spin": 0.48}], "angles_degrees": {"Cl–Rh–N": [102]}, "zero_point_energy_eV": 0.723, "harmonic_wavenumbers_cm⁻¹": "158 224 444 670 734 817 1572 3465 3575", "atoms_Å": "Rh 0.000 0.000 0.000; Cl 0.697 2.013 -0.347; N -1.776 0.256 0.337; H -2.421 0.471 -0.423; H -2.085 0.634 1.233"}}, {"species": "RhCl(NH2)⁻", "spin": "triplet", "⟨S²⟩_in_ωB97M-V": 2.01, "spins_relaxed": ["singlet", "triplet", "quintet"], "electronic_energies_of_other_low_spins_over_this_one_eV": {"singlet": {"ωB97M-V": 0.25, "PBE0-D3(BJ)": 0.26, "r²SCAN-D4": 0.34, "B2GP-PLYP-D3(BJ)": 0.32, "note": "This is a mixture of spins (⟨S²⟩ is 0.98 in ωB97M-V), so the pure singlet's gap may differ much. It's probably about twice as large."}}, "starts_relaxed": {"by the learned potential": 44, "by DFT": 13}, "in_ωB97X-D3(BJ)": {"parts": [{"part": "Rh", "count": 1, "Hirshfeld_charge_e": -0.05, "Hirshfeld_spin": 1.79}, {"part": "Cl", "count": 1, "distances_Å": {"Rh–Cl": 2.361}, "Hirshfeld_charge_e": -0.55, "Hirshfeld_spin": 0.06}, {"part": "NH2", "count": 1, "distances_Å": {"Rh–N": 1.976}, "Hirshfeld_charge_e": -0.4, "Hirshfeld_spin": 0.15}], "angles_degrees": {"Cl–Rh–N": [180]}, "zero_point_energy_eV": 0.654, "harmonic_wavenumbers_cm⁻¹": "91 112 162 284 547 604 1567 3550 3630", "atoms_Å": "Rh 0.000 0.000 0.000; Cl 2.045 1.058 -0.524; N -1.704 -0.895 0.450; H -2.212 -1.531 -0.149; H -2.222 -0.779 1.309"}}], "notes_on_the_results": {"doubts": ["The methods disagree on the spin of RhCl(NH2): the quartet is lower in PBE0-D3(BJ) and r²SCAN-D4, by up to 0.05 eV. The relaxed RhCl(NH2) is taken as the doublet in every method.", "In ωB97M-V, Rh(NH2)⁻ is a mixture of spins (⟨S²⟩ is 0.96, against 0.75 for a pure doublet), and no energy is corrected for that.", "In ωB97M-V, RhCl⁻ is a mixture of spins (⟨S²⟩ is 1.00, against 0.75 for a pure doublet), and no energy is corrected for that.", "In the reference determinant of CCSD(T), RhCl(NH2)⁺ at the neutral's structure is a mixture of spins (⟨S²⟩ is 2.40, against 2.00 for a pure triplet), which makes CCSD(T) and B2GP-PLYP-D3(BJ) less sure.", "In the reference determinant of CCSD(T), RhCl(NH2)⁻ at the neutral's structure is a mixture of spins (⟨S²⟩ is 0.36, against 0.00 for a pure singlet), which makes CCSD(T) and B2GP-PLYP-D3(BJ) less sure.", "In B2GP-PLYP-D3(BJ), RhCl(NH2) at the anion's structure slid away from the electronic state that it started in."]}, "run_times": ["search over shapes, conformers and spins, with the learned potential OrbMol-v2, 2 runs (4 to 5 atoms): 18 to 25 s each on 4 vCPUs (AMD EPYC).", "ωB97X-D3(BJ) relaxations of a neutral species, with its vibrations, and its single points in four functionals and with spin–orbit coupling, and its ions at that structure, its Hartree–Fock orbitals and its dipole in small fields, in PySCF, 5 runs (1 to 5 atoms): 20 to 985 s each on 4 vCPUs (AMD EPYC).", "CCSD(T) in a quadruple-zeta basis, in PySCF, 12 runs (2 to 5 atoms): 89 to 448 s each on 8 vCPUs (AMD EPYC, Intel Xeon).", "search over the ions' shapes, conformers and spins, with the learned potential OrbMol-v2, 3 runs (3 to 5 atoms): 16 to 36 s each on 4 vCPUs (AMD EPYC).", "ωB97X-D3(BJ) relaxations of a cation, with its vibrations, and its single points in four functionals and with spin–orbit coupling, in PySCF, 5 runs (1 to 5 atoms): 14 to 1,191 s each on 4 vCPUs (AMD EPYC).", "ωB97X-D3(BJ) relaxations of an anion, with its vibrations, and its single points in four functionals and with spin–orbit coupling, in PySCF, 5 runs (1 to 5 atoms): 13 to 975 s each on 4 vCPUs (AMD EPYC, Intel Xeon).", "CCSD(T) in a quadruple-zeta basis, in PySCF, 6 runs (1 to 3 atoms): 6 to 10 s each on 4 vCPUs (AMD EPYC).", "a repeat of two charges' ωB97M-V single points, for the orbital between them, in PySCF (5 atoms): 78 s on 4 vCPUs (AMD EPYC)."]}